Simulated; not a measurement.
{"film": "Mo", "face": "Mo(111)", "precursor": "MoCp(CO)2(NO)", "co_reactants": ["CH3OH"], "abbreviations": {"CpH": "cyclopentadiene, C5H6", "Cp": "cyclopentadienyl, C5H5"}, "about": "A calculated cycle of thermal atomic layer deposition (ALD), in growth on one face of the film itself, so it says nothing of nucleation on another material. Its values are calculated, and use a measurement only where they say so. The precursor and the process may never have been tried, and volatility wasn't calculated. * marks an adsorbed species, (g) a gas and (s) a solid. Formulas show which atoms are joined, and no multiple bonds.", "caveat": "In rev-vdW-DF2's tests of this slab with Cl, CO and an adatom, a finer k-mesh than the energies' moved an energy of adsorption by up to 0.03 eV (1.5%), a wider cell (where the site was the same) by 0.010 eV (0.6%), and more held layers by 0.06 eV (3.7%), where the percentages are of those energies' mean size.", "series": ["Thermal ALD on Mo(111) with CH3OH, in which the metal's precursor changes", "Thermal ALD on Mo(111) from MoCp(CO)2(NO), in which the co-reactant changes", "Thermal ALD from MoCp(CO)2(NO) and CH3OH, in which the film or its face changes"], "conditions": "MoCp(CO)2(NO) at 10 Pa for 2 s, then CH3OH at 100 Pa for 10 s, each followed by 5 s in vacuum.", "method": {"slab": "The slab was cut from the crystal at rev-vdW-DF2's lattice (a = 3.149 Å), and is 9.7 Å thick, with its lowest 50% of atoms held. In rev-vdW-DF2 its surface energy is 8% above that of the lowest face that was tried, (110).", "dft": "Plane-wave PAW DFT in our DFT code. Each adsorbed fragment and each step was calculated alone on a slab about 11 to 14 Å wide. Learned potentials proposed poses and paths, and rev-vdW-DF2 gave the structures and the adsorbates' harmonic vibrations. r²SCAN+rVV10, optB88-vdW and RPBE are single points on those. optB88-vdW is close kin to rev-vdW-DF2, so their agreement shows little. RPBE has no dispersion, and can leave a molecule unbound on those structures, which acts as a false barrier to its landing, so its kinetics means little for bulky precursors.", "network": "The steps were listed by rule: the loss of each ligand, the scissions of small fragments, chosen transfers of H and of ligands, and the ways to volatile products. A step outside that list may be faster. A metal complex or silane that any of our cycles doses is taken only in the pose in which it lands, even where a step makes it on the face. Some have a form that is lower by 0.2 to about 2 eV, so such a step can be far too slow. A larger ligand breaks down only by the one or two routes that a rough search with the learned potential PET-MAD found easiest, and takes H in one order. That choice matters: for one Ru precursor, adding other cycles' carbon fragments cut the growth 7 to 600 times, and the precursor's own deposition thousands of times.", "rates": "Harmonic transition-state theory, on the adsorbates' own modes less a saddle's lowest, with those under 50 cm⁻¹ raised to that, and ideal gases with their full entropy. There's no tunnelling, and equivalent paths count once. Diffusion and a molecule's landing in its adsorbed state are assumed to have no barrier. An atom joins or leaves a solid, with no barrier, as a bare adatom. On a flat face a lone one usually lies well above the solid, so the last ligand may leave more easily at a real step or island. A metal atom can also do so with one of the face's O, as at a kink, and in a further run with one halogen. Either can give etching, which may or may not be real. Where DFT's layers of a compound film's own elements, or of Al or Zn, gather into islands, atoms also pass straight between those and the solids, which can speed etching as well as growth, though a step's values are a lone adatom's. Other atoms first have to leave theirs.", "simulation": "Our own mean-field rate equations, with 15 sites a nm² and nothing fitted to measurements, ran from the clean face for up to 100 cycles. Residues can go on building up for thousands, so even a growth that isn't marked as still changing may later fall, or stop. By-products never return, one with a metal, Si or B but no C or H leaves no faster than its vapour pressure in that functional allows (where it isn't also a reactant, and the calculated solids and 100 Pa of O2 can make it up; RPBE's is often many powers of ten above the others', and can give false etching), and the face keeps its structure. In a cycle, residues stay on top and block the face, and a solid that their chemical potentials favour is only noted. The precursor was also run by itself, on the steps that all its cycles on this face share, and once more with its metal's carbides, nitrides, oxides and phosphides free to grow and one atomic layer of the film within reach. Any carbon of its own can also become graphite, with no barrier, in a third such run, and in no other. In those three its own O, and its N except on a nitride, are crowded as its other fragments are. No other solid has a surface of its own, so the model can miss the growth of an oxide that ends a real window. The cycles ended sooner only where they repeated exactly, or were very slow to integrate. Any others are marked as still changing if their deposit varied by over 5% plus 0.005 atoms a nm² in the last 30, unless they swing. A swing's mean can depend on the time steps. Bare foreign adatoms that are under 1e-20 a site name no solid, unless the face also holds islands of them, or bare carbon chains.", "crowding": "A fragment's binding weakens as in DFT's layers of it, or of one with the same two or more atoms other than H, and steeply beyond the densest, which a small cell can make too sharp for a large ligand. Any other, and NH3, is raised by the layer's spreading pressure times its van der Waals footprint, and if it's volatile by at most its binding. Any attraction in DFT's layers is left out, unless single atoms gather into islands. A gas with a calculated vapour pressure counts as volatile above 1e-4 Pa, a sharp switch that can itself start or stop the growth. Only this cycle's own layers lend their curves, so another cycle on this face may crowd the same fragment differently. A molecule that may lie on top of the layer takes almost no room, so one that evaporates slowly can pile up past a layer. A metal complex's saddle is raised as its reactants are, and any other by the mean of its two sides. There are no hydrogen bonds between unlike species, so NH3 and H2O are hindered too much. In 5678 of our rev-vdW-DF2 calculations of a fragment or a saddle in a layer of another, made after this rule was chosen, the mean rise was 0.52 eV, and 0.80 eV by this rule, whose mean error was 0.50 eV (77% of the rises' mean size). 40% of those layers were of O, CO, Cl or F, and 75% on pure metals. A full layer can jam, since a step's products need their whole size in it, which can give a false lack of growth. Growth can be very sensitive to those sizes: making one residue 7% smaller cut one cycle's a hundredfold, and giving fragments that differ only in H their own sizes, in place of one, moved some onsets by over 200 K, in several functionals alike. The model also assumes that H crowds only H, that bare metal atoms crowd only each other, that a co-reactant's own O, N, halogen, Si, B, Al or Zn species crowd only each other (but for O beside a halide or oxide precursor), and that all the rest crowd each other. In DFT's layers those groups do crowd each other. The assumption stands in for a real layer's defects and for reactions on top of it, so the groups' amounts can add up to more than a real face holds. One further run has a single group. Where a layer was calculated in two cells, and its lone fragment binds more strongly in the wider one than in the narrower, that gain is left out, as is any smaller repulsion."}, "checks_against_measurements": ["This model missed our pass mark against published processes (70% of each outcome right, and temperatures within 50 K, better than guessing their median and 75% in order). So did an earlier version, whose cases guided its changes. It ran at its own doses, on flat faces, and is fitted to no case, but wasn't built blind to any. Growth counted, self-limited or not, at any temperature that the paper tried, unless one foreign solid stayed favoured. The figures are rev-vdW-DF2's. Its new cases are too few for a pass. Of 6 processes that grew the metal, it grew it in 3, but all of those are just old cases with one more dose. In 6 that grew an oxide or a nitride, it grew no metal, but nothing else either. For 7 precursors, its temperatures of decomposition were a mean 219 K from the published ones (42% of the absolute temperature; +162 K with its sign), or 120 K (23%; +40 K) if their carbon can become graphite, against 85 K for guessing their median. Many of the published ones are only upper bounds, and one is disputed. On the old cases, which are no test of the changes, it grew the metal in 19 of the 24 that did (RPBE in 4, and rev-vdW-DF2 in 2 if every adsorbate crowds every other), and wrongly in 3 of the 11 that didn't. It was off by 78 K (16%; +58 K) in 18 lowest reported temperatures of growth, against 47 K for guessing, and by 267 K (50%; +255 K) in 8 of decomposition, or 126 K (24%; +37 K) with graphite, against 86 K. Temperatures outside 50 to 650 °C count as those ends, and without graphite 9 of the 15 precursors didn't decompose below 650 °C. Most of the processes that grew the metal burn the ligands of Ru, Rh or Ir, and none confirms the model's growth from a chloride, or of a silicide or an aluminide.", "The model also missed our pass mark on published processes for Co, Cu, Ni, Pt, W and four nitrides, with no silicide or aluminide among them. They were listed beforehand, but the model was then changed after runs on closely related cycles, and a few weren't calculated. In rev-vdW-DF2 it grew the metal in 13 of 15 that did (7 if every adsorbate crowds every other, and 4 in RPBE), though two of those were only a Cu precursor's own decomposition. The count stayed at 13 until more of nitrogen's steps were added, which made it 14, but that came after these results had been seen, so the gain is no test. It grew the metal in just 2 of 12 more that had been set aside as poorer tests. It grew a conducting nitride in 2 of 10 that did, and only from 450 °C. Of 28 that gave an oxide, another nitride or nothing, it wrongly grew the conductor in 11 (4 with that crowding), and nothing in 14. With O₂ or O₃ as the only co-reactant, all 12 processes of Co, Cu, Ni and W really gave oxides, but it gave the metal in 7. It was off by a mean 122 K (23% of the absolute temperature; +89 K with its sign) in 11 lowest reported temperatures of growth, most of all on the nitrides, against 79 K for guessing their median. In 11 temperatures of decomposition, many only bounds and none on Cu or Ni, it was off by 264 K (51%; +264 K), or 135 K (26%; +84 K) with graphite, against 66 K. Those figures count as 650 °C the 2 that didn't grow below that, and the 7 that didn't decompose (1 with graphite).", "Against the tabulated enthalpies of 26 whole reactions of 12 precursors (halides, carbonyls and RuO₄), for each molecule of precursor, the mean absolute error was 1.57 eV (47% of the mean size) in rev-vdW-DF2, 1.59 (47%) in r²SCAN+rVV10, 1.94 (57%) in optB88-vdW and 1.76 (52%) in RPBE. Every one was too far uphill in every method, so the methods' spread doesn't show this error. VASP repeated three of them in all but RPBE, and was a further 0.05 to 0.36 eV uphill (2% to 13% of the error). In rev-vdW-DF2, 93 differences between them of over 0.3 eV (5.1 on average) were 15% off, and 95% had the right sign. So rev-vdW-DF2 missed our pass mark (0.5 eV and 15%). For 3 that burn two precursors' ligands, the mean absolute error was 5.53 eV (8.9% of the mean size) in rev-vdW-DF2, 4.46 (7.1%) in r²SCAN+rVV10, 5.67 (9.1%) in optB88-vdW and 4.88 (7.8%) in RPBE. So rev-vdW-DF2 missed our pass mark (the same).", "Against 15 barriers of small molecules on Ru, Rh, Ir and NiAl, derived from measurements (three are those of functionals that match molecular beams, one of them RPBE), the mean absolute error was 0.41 eV (46% of the mean size) in rev-vdW-DF2, 0.50 (55%) in r²SCAN+rVV10, 0.35 (39%) in optB88-vdW and 0.16 (18%) in RPBE. On average rev-vdW-DF2 put the 7 from the gas 0.56 eV (77%) too low, the 5 splittings on the surface 0.29 eV (31%) too low and the 3 recombinations 0.28 eV (22%) too high. In rev-vdW-DF2, 29 differences between them of over 0.2 eV (0.87 on average) were 58% off, and 86% had the right sign. So rev-vdW-DF2 missed our pass mark (0.2 eV and 25%, with differences under 50% off and 85% right in sign). RPBE met it. Trends between faces are barely tested. No measured case had a halogen, a precursor or a large ligand, or was on Mo or a silicide.", "Against 9 binding energies of H, O and small molecules on Ru, Rh and Ir, derived from measurements, the mean absolute error was 0.33 eV (29% of the mean size) in rev-vdW-DF2, 0.49 (43%) in r²SCAN+rVV10, 0.33 (29%) in optB88-vdW and 0.29 (25%) in RPBE. In rev-vdW-DF2, all of them were too strong. RPBE's error is mostly that of NH₃ and two alkanes, which it binds too weakly or not at all. In rev-vdW-DF2, 7 differences between them of over 0.2 eV (0.61 on average) were 25% off, and 100% had the right sign. So rev-vdW-DF2 missed our pass mark (0.2 eV and 25%, with differences under 50% off and 85% right in sign). Trends between faces are barely tested. No measured case had a halogen, a precursor or a large ligand, or was on Mo or a compound."], "this_network": {"fragments": 76, "steps": {"with a saddle": 107, "with no saddle on their lowest proposed path": 1, "with an estimated top": 4, "dropped, since a fragment of theirs falls apart by itself": 1}, "layers": 18}, "how_steps_are_given": "Each functional's list is the reaction energy and the barrier (electronic, in eV), and log10 of the rate constant per second at 200, 300 and 400 °C. All are for the bare face, and count from reactants that lie apart, so crowding changes them. A rate is the constant times each reactant's coverage, and a landing's is for one site at its dose's pressure. The bonds and the prefactor are rev-vdW-DF2's, and the prefactor goes with the electronic barrier at 300 °C. The lists of fastest steps rank only scissions, chosen transfers and desorption, and not additions or most other reverse steps, which may be faster.", "cycle": {"simulation": "rev-vdW-DF2's at 400 °C", "outcome": "no growth of Mo, with solid C favoured", "route": "A closed route for one unit of film, which doesn't run at any useful rate. It's pieced together from the commonest steps in any of that simulation's cycles, with a preference for taking up a co-reactant and for ordinary by-products.", "net": {"reaction": "MoCp(CO)2(NO)(g) + 29/10 CH3OH(g) → Mo(s) + 4/5 CpH(g) + 59/10 HCHO(g) + 1/2 N2(g)", "electronic energy, and free energy at 200, 300 and 400 °C with each gas at 1 bar, in eV": {"rev-vdW-DF2": [4.25, 1.42, 0.93, 0.46], "r²SCAN+rVV10": [4.66, 1.82, 1.34, 0.86], "optB88-vdW": [4.15, 1.31, 0.83, 0.35], "RPBE": [3.76, 0.92, 0.44, -0.04]}, "agreement": "The functionals agree on the sign at 300 °C, where they differ by up to 0.90 eV, or 102% of its mean size.", "by_other_methods": {"about": "Enthalpy at 298 K, partly from measurement. The gases and the solid's free atoms are in each method, in Gaussians, with rev-vdW-DF2's vibrations. The atoms condense by their elements' measured enthalpies of sublimation (CRC Handbook, 2000), and a compound forms from its elements in rev-vdW-DF2. It has no spin–orbit coupling, whose lowering of a heavy atom would put deposition further downhill. No rate or simulation uses it. Against the tabulated enthalpies of 12 reductions of gaseous halides and oxides by H₂, the mean absolute error was 0.46 eV (20% of the mean size) in ωB97M-V, 0.55 (23%) in ωB97M(2) and 0.35 (15%) in CCSD(T). So ωB97M-V missed our pass mark (0.5 eV and 15%). On the 26 reactions by which the slabs' methods were checked, the mean absolute error was 0.72 eV (21% of the mean size) in ωB97M-V, 0.85 (25%) in ωB97M(2) and 0.32 (9.4%) in CCSD(T). On the 3 that burn ligands, the mean absolute error was 1.68 eV (2.7% of the mean size) in ωB97M-V, 1.68 (2.7%) in ωB97M(2) and 0.32 (2.1%) in CCSD(T) (on the 1 that gave a value). No scored case had Rh or Ir.", "enthalpy_at_25_°C_eV": {"CCSD(T)": 2.67, "ωB97M-V": 2.05, "ωB97M(2)": 3.17}}}, "doses": [{"dose": "MoCp(CO)2(NO)", "sum": "MoCp(CO)2(NO)(g) → Mo(s) + 4/5 CpH(g) + 1/2 N2(g) + 3/2 C2* + 1/5 H* + 3 O*", "steps": [{"step": "MoCp(CO)2(NO)(g) → MoCp(CO)2(NO)*", "rev-vdW-DF2": [-5.49, 0.0, 3.7, 3.7, 3.6], "r²SCAN+rVV10": [-6.23, 0.0, 3.7, 3.7, 3.6], "optB88-vdW": [-5.32, 0.0, 3.7, 3.7, 3.6], "RPBE": [-2.65, 0.0, 3.7, 3.7, 3.6]}, {"step": "MoCp(CO)2(NO)* → MoCp(CO)(NO)* + CO*", "rev-vdW-DF2": [-0.3, 0.13, 11.9, 12.2, 12.3], "r²SCAN+rVV10": [-0.21, 0.14, 11.8, 12.0, 12.2], "optB88-vdW": [-0.26, 0.12, 12.0, 12.3, 12.4], "RPBE": [-0.59, 0.08, 12.5, 12.6, 12.7], "bonds_at_the_saddle": "Mo–C 2.63 Å", "log10_prefactor": 13.3}, {"step": "MoCp(CO)(NO)* → MoCp(NO)* + CO*", "note": "In DFT further bonds parted beyond its top.", "rev-vdW-DF2": [0.17, 0.17, 12.2, 12.2, 12.3], "r²SCAN+rVV10": [0.11, 0.11, 12.9, 12.8, 12.7], "optB88-vdW": [0.23, 0.26, 10.8, 11.1, 11.3], "RPBE": [0.29, 0.55, 7.7, 8.5, 9.1], "bonds_at_the_saddle": "Mo–C 2.60 Å", "log10_prefactor": 13.7}, {"step": "MoCp(NO)* → Mo(Cp)* + NO*", "note": "Its top isn't a converged saddle, but is held where a learned potential's was.", "rev-vdW-DF2": [-0.72, 0.23, 10.3, 10.6, 10.8], "r²SCAN+rVV10": [-0.69, 0.35, 9.0, 9.6, 9.9], "optB88-vdW": [-0.7, 0.33, 9.3, 9.8, 10.1], "RPBE": [-0.93, 0.37, 8.9, 9.4, 9.8], "log10_prefactor": 12.6}, {"step": "Mo(Cp)* → Mo* + (Cp)*", "times": "4/5", "note": "Its top is the highest of several saddles.", "rev-vdW-DF2": [0.5, 1.16, 1.1, 3.0, 4.4], "r²SCAN+rVV10": [0.59, 1.23, 0.3, 2.4, 3.9], "optB88-vdW": [0.47, 1.19, 0.7, 2.7, 4.2], "RPBE": [0.7, 1.56, -3.2, -0.5, 1.4], "bonds_at_the_saddle": "Mo–C 3.16 Å", "log10_prefactor": 13.2}, {"step": "Mo(Cp)* → Mo(cyclo[CCHCHCHCH])* + H*", "times": "1/5", "rev-vdW-DF2": [0.25, 1.21, 1.3, 3.3, 4.7], "r²SCAN+rVV10": [0.19, 1.29, 0.4, 2.6, 4.1], "optB88-vdW": [0.32, 1.26, 0.8, 2.8, 4.3], "RPBE": [0.67, 1.32, 0.1, 2.3, 3.9], "bonds_at_the_saddle": "C–H 1.67 Å", "log10_prefactor": 14.0}, {"step": "Mo(cyclo[CCHCHCHCH])* → Mo* + cyclo[CCHCHCHCH]*", "times": "1/5", "rev-vdW-DF2": [0.21, 0.76, 4.9, 6.3, 7.2], "r²SCAN+rVV10": [0.27, 0.83, 4.1, 5.6, 6.7], "optB88-vdW": [0.18, 0.75, 5.0, 6.3, 7.3], "RPBE": [0.13, 0.78, 4.6, 6.0, 7.0], "bonds_at_the_saddle": "Mo–C 2.76 Å", "log10_prefactor": 12.9}, {"step": "cyclo[CCHCHCHCH]* → cyclo[CCCHCHCH]* + H*", "times": "1/5", "rev-vdW-DF2": [-0.74, 0.36, 10.8, 11.1, 11.4], "r²SCAN+rVV10": [-0.84, 0.35, 10.9, 11.2, 11.5], "optB88-vdW": [-0.61, 0.53, 8.9, 9.6, 10.1], "RPBE": [-0.52, 0.62, 8.0, 8.9, 9.5], "bonds_at_the_saddle": "C–H 1.45 Å", "log10_prefactor": 14.3}, {"step": "cyclo[CCCHCHCH]* → CHCHCHCC*", "times": "1/5", "rev-vdW-DF2": [-0.28, 0.9, 4.4, 6.0, 7.1], "r²SCAN+rVV10": [-0.32, 0.9, 4.4, 6.0, 7.1], "optB88-vdW": [-0.26, 0.94, 3.9, 5.6, 6.8], "RPBE": [-0.19, 0.99, 3.4, 5.2, 6.4], "bonds_at_the_saddle": "C–C 1.89 Å", "log10_prefactor": 13.9}, {"step": "CHCHCHCC* → CCHCHCC* + H*", "times": "1/5", "rev-vdW-DF2": [-0.03, 0.69, 7.7, 8.7, 9.4], "r²SCAN+rVV10": [-0.03, 0.73, 7.2, 8.3, 9.1], "optB88-vdW": [0.03, 0.77, 6.8, 8.0, 8.8], "RPBE": [0.04, 0.73, 7.3, 8.3, 9.1], "bonds_at_the_saddle": "C–H 1.63 Å", "log10_prefactor": 14.8}, {"step": "CCHCHCC* → CHCC* + CHC*", "times": "1/5", "rev-vdW-DF2": [-0.33, 1.19, 2.0, 4.1, 5.5], "r²SCAN+rVV10": [-0.54, 1.13, 2.6, 4.6, 6.0], "optB88-vdW": [-0.25, 1.29, 0.9, 3.1, 4.7], "RPBE": [-0.26, 1.32, 0.6, 2.9, 4.5], "bonds_at_the_saddle": "C–C 1.85 Å", "log10_prefactor": 14.5}, {"step": "CHCC* → CCC* + H*", "times": "1/5", "rev-vdW-DF2": [0.58, 1.24, 0.6, 2.7, 4.2], "r²SCAN+rVV10": [0.55, 1.25, 0.6, 2.7, 4.2], "optB88-vdW": [0.56, 1.3, -0.1, 2.2, 3.7], "RPBE": [0.61, 1.38, -0.8, 1.5, 3.2], "bonds_at_the_saddle": "C–H 1.56 Å", "log10_prefactor": 13.6}, {"step": "CCC* → C2* + C*", "times": "1/5", "rev-vdW-DF2": [-1.1, 0.71, 5.5, 6.8, 7.7], "r²SCAN+rVV10": [-1.14, 0.76, 5.0, 6.4, 7.4], "optB88-vdW": [-1.02, 0.68, 5.9, 7.1, 8.0], "RPBE": [-1.04, 0.64, 6.3, 7.4, 8.2], "bonds_at_the_saddle": "C–C 1.97 Å", "log10_prefactor": 13.1}, {"step": "CHC* → C2* + H*", "times": "1/5", "rev-vdW-DF2": [-0.3, 0.45, 9.4, 10.1, 10.6], "r²SCAN+rVV10": [-0.37, 0.44, 9.4, 10.1, 10.6], "optB88-vdW": [-0.32, 0.48, 9.1, 9.8, 10.3], "RPBE": [-0.32, 0.45, 9.3, 10.0, 10.5], "bonds_at_the_saddle": "C–H 1.50 Å", "log10_prefactor": 14.0}, {"step": "(Cp)* + H* → CpH*", "times": "4/5", "rev-vdW-DF2": [0.65, 1.07, 1.7, 3.5, 4.8], "r²SCAN+rVV10": [0.7, 1.15, 0.9, 2.8, 4.2], "optB88-vdW": [0.69, 1.2, 0.4, 2.4, 3.8], "RPBE": [0.8, 1.33, -1.1, 1.2, 2.8], "bonds_at_the_saddle": "C–H 1.50 Å", "log10_prefactor": 12.9}, {"step": "CpH* → CpH(g)", "times": "4/5", "rev-vdW-DF2": [2.31, 2.31, -6.6, -2.4, 0.6], "r²SCAN+rVV10": [2.59, 2.59, -9.6, -4.8, -1.5], "optB88-vdW": [2.22, 2.22, -5.7, -1.6, 1.2], "RPBE": [1.0, 1.0, 7.3, 9.1, 10.4], "log10_prefactor": 17.9}, {"step": "CO* → C* + O*", "times": "9/10", "rev-vdW-DF2": [-0.9, 0.64, 6.4, 7.5, 8.3], "r²SCAN+rVV10": [-0.99, 0.66, 6.3, 7.4, 8.2], "optB88-vdW": [-0.9, 0.64, 6.4, 7.5, 8.3], "RPBE": [-0.62, 0.81, 4.6, 6.0, 7.0], "bonds_at_the_saddle": "C–O 1.76 Å", "log10_prefactor": 13.2}, {"step": "CO* + C* → CCO*", "times": "11/10", "rev-vdW-DF2": [-0.58, 0.14, 10.9, 11.2, 11.4], "r²SCAN+rVV10": [-0.63, 0.12, 11.2, 11.4, 11.6], "optB88-vdW": [-0.54, 0.15, 10.9, 11.2, 11.4], "RPBE": [-0.52, 0.14, 11.0, 11.3, 11.5], "bonds_at_the_saddle": "C–C 2.15 Å", "log10_prefactor": 12.5}, {"step": "CCO* → C2* + O*", "times": "11/10", "rev-vdW-DF2": [-1.1, 0.66, 6.5, 7.6, 8.5], "r²SCAN+rVV10": [-1.18, 0.64, 6.6, 7.8, 8.6], "optB88-vdW": [-1.12, 0.63, 6.7, 7.9, 8.7], "RPBE": [-0.87, 0.75, 5.5, 6.8, 7.8], "bonds_at_the_saddle": "C–O 1.70 Å", "log10_prefactor": 13.4}, {"step": "NO* → N* + O*", "rev-vdW-DF2": [-2.73, 0.11, 12.0, 12.2, 12.3], "r²SCAN+rVV10": [-2.89, 0.16, 11.5, 11.7, 11.9], "optB88-vdW": [-2.76, 0.09, 12.2, 12.4, 12.5], "RPBE": [-2.48, 0.09, 12.1, 12.3, 12.4], "bonds_at_the_saddle": "N–O 1.64 Å", "log10_prefactor": 13.1}, {"step": "2 N* → N2*", "times": "1/2", "rev-vdW-DF2": [1.75, 1.91, -6.9, -3.4, -0.9], "r²SCAN+rVV10": [1.78, 1.98, -7.8, -4.1, -1.5], "optB88-vdW": [1.78, 1.94, -7.2, -3.7, -1.1], "RPBE": [1.71, 1.89, -6.8, -3.3, -0.8], "bonds_at_the_saddle": "N–N 1.68 Å", "log10_prefactor": 13.3}, {"step": "N2* → N2(g)", "times": "1/2", "rev-vdW-DF2": [1.41, 1.41, 1.6, 4.1, 5.9], "r²SCAN+rVV10": [1.54, 1.54, 0.1, 2.9, 4.9], "optB88-vdW": [1.26, 1.26, 3.2, 5.4, 7.0], "RPBE": [0.43, 0.43, 12.0, 12.7, 13.1], "log10_prefactor": 16.5}, {"step": "Mo* → Mo(s)", "reaction_energy_eV": {"rev-vdW-DF2": -0.21, "r²SCAN+rVV10": -0.24, "optB88-vdW": -0.19, "RPBE": -0.17}}]}, {"dose": "CH3OH", "sum": "29/10 CH3OH(g) + 3/2 C2* + 1/5 H* + 3 O* → 59/10 HCHO(g)", "steps": [{"step": "CH3OH(g) → CH3OH*", "times": "29/10", "rev-vdW-DF2": [-0.91, 0.0, 5.2, 5.1, 5.1], "r²SCAN+rVV10": [-1.03, 0.0, 5.2, 5.1, 5.1], "optB88-vdW": [-0.93, 0.0, 5.2, 5.1, 5.1], "RPBE": [-0.39, 0.0, 5.2, 5.1, 4.9]}, {"step": "CH3OH* → CH3O* + H*", "times": "29/10", "rev-vdW-DF2": [-1.11, 0.43, 10.4, 10.8, 11.2], "r²SCAN+rVV10": [-1.26, 0.49, 9.7, 10.3, 10.7], "optB88-vdW": [-1.16, 0.43, 10.3, 10.8, 11.1], "RPBE": [-0.92, 0.54, 9.2, 9.9, 10.4], "bonds_at_the_saddle": "O–H 1.31 Å", "log10_prefactor": 14.6}, {"step": "CH3O* → HCHO* + H*", "times": "29/10", "rev-vdW-DF2": [-0.14, 0.64, 7.0, 7.9, 8.6], "r²SCAN+rVV10": [-0.19, 0.67, 6.7, 7.7, 8.3], "optB88-vdW": [-0.09, 0.74, 5.9, 7.0, 7.8], "RPBE": [-0.02, 0.81, 5.3, 6.5, 7.3], "bonds_at_the_saddle": "C–H 1.58 Å", "log10_prefactor": 13.6}, {"step": "C2* + O* → CCO*", "times": "3/2", "rev-vdW-DF2": [1.1, 1.76, -5.7, -2.5, -0.2], "r²SCAN+rVV10": [1.18, 1.82, -6.4, -3.0, -0.7], "optB88-vdW": [1.12, 1.76, -5.7, -2.5, -0.2], "RPBE": [0.87, 1.62, -4.3, -1.2, 0.9], "bonds_at_the_saddle": "C–O 1.70 Å", "log10_prefactor": 13.0}, {"step": "CCO* → CO* + C*", "times": "3/2", "rev-vdW-DF2": [0.58, 0.72, 5.8, 7.1, 8.0], "r²SCAN+rVV10": [0.63, 0.75, 5.5, 6.9, 7.8], "optB88-vdW": [0.54, 0.69, 6.2, 7.4, 8.3], "RPBE": [0.52, 0.65, 6.6, 7.7, 8.6], "bonds_at_the_saddle": "C–C 2.15 Å", "log10_prefactor": 13.5}, {"step": "C* + O* → CO*", "times": "3/2", "rev-vdW-DF2": [0.9, 1.55, -2.9, -0.1, 1.9], "r²SCAN+rVV10": [0.99, 1.65, -4.0, -1.0, 1.2], "optB88-vdW": [0.9, 1.55, -3.0, -0.1, 1.9], "RPBE": [0.62, 1.44, -1.8, 0.8, 2.7], "bonds_at_the_saddle": "C–O 1.76 Å", "log10_prefactor": 13.5}, {"step": "CO* + H* → HCO*", "times": "3", "rev-vdW-DF2": [0.59, 0.68, 5.5, 6.7, 7.6], "r²SCAN+rVV10": [0.62, 0.72, 5.1, 6.4, 7.4], "optB88-vdW": [0.56, 0.71, 5.2, 6.5, 7.5], "RPBE": [0.56, 0.67, 5.6, 6.8, 7.7], "bonds_at_the_saddle": "C–H 1.41 Å", "log10_prefactor": 12.8}, {"step": "HCO* + H* → HCHO*", "times": "3", "rev-vdW-DF2": [-0.05, 0.5, 7.3, 8.3, 9.0], "r²SCAN+rVV10": [0.0, 0.57, 6.6, 7.7, 8.5], "optB88-vdW": [-0.11, 0.5, 7.4, 8.4, 9.0], "RPBE": [-0.05, 0.53, 7.0, 8.1, 8.8], "bonds_at_the_saddle": "C–H 1.63 Å", "log10_prefactor": 12.7}, {"step": "HCHO* → HCHO(g)", "times": "59/10", "rev-vdW-DF2": [2.2, 2.2, -5.7, -1.8, 0.9], "r²SCAN+rVV10": [2.46, 2.46, -8.5, -4.1, -1.0], "optB88-vdW": [2.19, 2.19, -5.7, -1.7, 1.0], "RPBE": [1.49, 1.49, 1.8, 4.4, 6.2], "log10_prefactor": 17.5}]}]}, "competing_reactions": {"fastest_steps_of_each_reactant_and_ligand": {"MoCp(CO)2(NO)*": [{"step": "MoCp(CO)2(NO)* → MoCp(CO)2* + NO*", "rev-vdW-DF2": [-0.22, 0.07, 12.1, 12.3, 12.3], "r²SCAN+rVV10": [-0.18, 0.16, 11.2, 11.5, 11.7], "optB88-vdW": [-0.05, 0.06, 12.3, 12.4, 12.4], "RPBE": [-0.01, 0.0, 13.0, 13.0, 13.0], "bonds_at_the_saddle": "Mo–N 2.66 Å", "log10_prefactor": 12.9}, {"step": "MoCp(CO)2(NO)* → MoCp(CO)(NO)* + CO*", "values": "as above"}, {"step": "MoCp(CO)2(NO)* → Mo(CO)2(NO)* + (Cp)*", "rev-vdW-DF2": [-0.18, 0.75, 6.4, 7.7, 8.6], "r²SCAN+rVV10": [-0.22, 0.84, 5.5, 6.9, 8.0], "optB88-vdW": [-0.19, 0.71, 6.8, 8.0, 8.9], "RPBE": [-0.38, 0.65, 7.5, 8.6, 9.4], "bonds_at_the_saddle": "Mo–C 3.21 Å", "log10_prefactor": 14.3}, {"step": "MoCp(CO)2(NO)* → MoCp(CO)2(NO)(g)", "rev-vdW-DF2": [5.49, 5.49, -38.6, -28.3, -21.1], "r²SCAN+rVV10": [6.23, 6.23, -46.5, -34.8, -26.7], "optB88-vdW": [5.32, 5.32, -36.8, -26.8, -19.8], "RPBE": [2.65, 2.65, -8.4, -3.4, 0.1], "log10_prefactor": 19.9}], "CH3OH*": [{"step": "CH3OH* → CH3O* + H*", "values": "as above"}, {"step": "CH3OH* → CH3OH(g)", "rev-vdW-DF2": [0.91, 0.91, 6.9, 8.4, 9.4], "r²SCAN+rVV10": [1.03, 1.03, 5.5, 7.3, 8.5], "optB88-vdW": [0.93, 0.93, 6.6, 8.2, 9.2], "RPBE": [0.39, 0.39, 12.4, 12.9, 13.1], "log10_prefactor": 16.3}, {"step": "CH3OH* → CH2OH* + H*", "rev-vdW-DF2": [-0.33, 0.81, 5.3, 6.5, 7.4], "r²SCAN+rVV10": [-0.47, 0.86, 4.8, 6.1, 7.1], "optB88-vdW": [-0.28, 0.88, 4.6, 5.9, 6.9], "RPBE": [-0.07, 0.92, 4.1, 5.6, 6.6], "bonds_at_the_saddle": "C–H 1.48 Å", "log10_prefactor": 13.7}], "(Cp)*": [{"step": "(Cp)* → cyclo[CCHCHCHCH]* + H*", "rev-vdW-DF2": [-0.03, 0.94, 4.0, 5.5, 6.6], "r²SCAN+rVV10": [-0.14, 0.99, 3.5, 5.1, 6.2], "optB88-vdW": [0.03, 1.03, 3.1, 4.8, 5.9], "RPBE": [0.1, 1.05, 2.9, 4.6, 5.8], "bonds_at_the_saddle": "C–H 1.58 Å", "log10_prefactor": 13.8}], "CO*": [{"step": "CO* → C* + O*", "values": "as above"}, {"step": "CO* → CO(g)", "rev-vdW-DF2": [2.03, 2.03, -5.0, -1.3, 1.3], "r²SCAN+rVV10": [2.18, 2.18, -6.6, -2.6, 0.1], "optB88-vdW": [1.92, 1.92, -3.8, -0.3, 2.1], "RPBE": [1.42, 1.42, 1.5, 4.0, 5.8], "log10_prefactor": 16.6}], "NO*": [{"step": "NO* → N* + O*", "values": "as above"}, {"step": "NO* → NO(g)", "rev-vdW-DF2": [3.55, 3.55, -20.4, -13.9, -9.4], "r²SCAN+rVV10": [3.61, 3.61, -21.1, -14.5, -9.9], "optB88-vdW": [3.48, 3.48, -19.7, -13.3, -8.9], "RPBE": [2.7, 2.7, -11.4, -6.4, -3.0], "log10_prefactor": 17.3}]}, "the_precursor_alone": {"about": "One dose and purge of the precursor on the clean face at 400 °C, in rev-vdW-DF2's simulation.", "gases_given_off_less_taken_up_per_nm2": {"CO(g)": 5.7, "H2(g)": 5.6, "MoCp(CO)2(NO)(g)": -2.4, "N2(g)": 0.95, "HCN(g)": 0.46, "CpH(g)": 0.023}, "left_on_each_nm2": {"C2*": 5.2, "O*": 1.4, "Mo*": 0.97}, "one_of_its_routes": "MoCp(CO)2(NO)(g) → Mo(s) + 3 CO(g) + 5/2 H2(g) + 1/2 N2(g) + 2 C2*", "steps": [{"step": "MoCp(CO)2(NO)(g) → MoCp(CO)2(NO)*", "values": "as above"}, {"step": "MoCp(CO)2(NO)* → MoCp(CO)(NO)* + CO*", "values": "as above"}, {"step": "MoCp(CO)(NO)* → MoCp(NO)* + CO*", "values": "as above"}, {"step": "MoCp(NO)* → Mo(Cp)* + NO*", "values": "as above"}, {"step": "Mo(Cp)* → Mo(cyclo[CCHCHCHCH])* + H*", "values": "as above"}, {"step": "Mo(cyclo[CCHCHCHCH])* → Mo* + cyclo[CCHCHCHCH]*", "values": "as above"}, {"step": "cyclo[CCHCHCHCH]* → cyclo[CCCHCHCH]* + H*", "values": "as above"}, {"step": "cyclo[CCCHCHCH]* → CHCHCHCC*", "values": "as above"}, {"step": "CHCHCHCC* → CCHCHCC* + H*", "values": "as above"}, {"step": "CCHCHCC* → CHCC* + CHC*", "values": "as above"}, {"step": "CHCC* → CCC* + H*", "values": "as above"}, {"step": "CCC* → C2* + C*", "values": "as above"}, {"step": "CHC* → C2* + H*", "values": "as above"}, {"step": "NO* → N* + O*", "values": "as above"}, {"step": "C* + O* → CO*", "values": "as above"}, {"step": "CO* → CO(g)", "times": "3", "values": "as above"}, {"step": "2 H* → H2*", "times": "5/2", "rev-vdW-DF2": [0.9, 1.0, 2.9, 4.7, 6.0], "r²SCAN+rVV10": [1.05, 1.12, 1.6, 3.7, 5.1], "optB88-vdW": [0.91, 1.03, 2.6, 4.5, 5.8], "RPBE": [0.9, 1.0, 2.9, 4.7, 6.0], "bonds_at_the_saddle": "H–H 1.21 Å", "log10_prefactor": 13.5}, {"step": "H2* → H2(g)", "times": "5/2", "rev-vdW-DF2": [0.22, 0.22, 12.4, 12.7, 12.9], "r²SCAN+rVV10": [0.3, 0.3, 11.6, 12.0, 12.3], "optB88-vdW": [0.19, 0.19, 12.8, 13.0, 13.1], "RPBE": [0.03, 0.03, 13.0, 13.1, 13.1], "log10_prefactor": 14.7}, {"step": "2 N* → N2*", "times": "1/2", "values": "as above"}, {"step": "N2* → N2(g)", "times": "1/2", "values": "as above"}, {"step": "Mo* → Mo(s)", "values": "as above"}]}, "by_thermodynamics": {"about": "Each reactant's most favourable overall reaction by itself or with the film, whatever its rate, among the calculated solids and this network's gases, by rev-vdW-DF2's free energy at 300 °C.", "MoCp(CO)2(NO)": {"reaction": "33/2 Mo(s) + MoCp(CO)2(NO)(g) → 7 Mo2C(s) + Mo2N(s) + 3/2 MoO2(s) + 5/2 H2(g)", "electronic energy, and free energy at 200, 300 and 400 °C with each gas at 1 bar, in eV": {"rev-vdW-DF2": [-10.91, -11.78, -11.79, -11.84], "r²SCAN+rVV10": [-10.81, -11.68, -11.7, -11.74], "optB88-vdW": [-10.86, -11.73, -11.75, -11.79], "RPBE": [-6.62, -7.49, -7.5, -7.54]}, "agreement": "The functionals agree on the sign at 300 °C, where they differ by up to 4.29 eV, or 40% of its mean size."}, "CH3OH": {"reaction": "5/2 Mo(s) + CH3OH(g) → Mo2C(s) + 1/2 MoO2(s) + 2 H2(g)", "electronic energy, and free energy at 200, 300 and 400 °C with each gas at 1 bar, in eV": {"rev-vdW-DF2": [-1.41, -2.13, -2.19, -2.26], "r²SCAN+rVV10": [-1.32, -2.03, -2.09, -2.16], "optB88-vdW": [-1.53, -2.25, -2.31, -2.38], "RPBE": [-0.63, -1.35, -1.41, -1.48]}, "agreement": "The functionals agree on the sign at 300 °C, where they differ by up to 0.90 eV, or 45% of its mean size."}}, "decomposition_in_the_gas": {"method": "Single points in Gaussian bases in our DFT code, on PBE0-D3(BJ) structures, for the single steps that a search with the learned potential OrbMol-v2 found likeliest. Saddles have transition-state theory's rates, and bonds that break without one a ceiling, from rejoining at every collision. The rates are for 10 Pa of the vapour in 100 Pa of N2, and are forward ones alone, so less is lost where the products rejoin. Surfaces, chains and routes of several steps aren't counted, and can be far faster. Against 5 measured rates of silanes' and aluminium alkyls' eliminations at high pressure, the rates were off by a mean factor of 18.1 in ωB97M-V, 19.8 in PBE0-D3(BJ) and 86.0 in r²SCAN-D4. As free-energy barriers, in ωB97M-V, 8 differences between them of over 0.2 eV (0.68 on average) were 29% off, and 100% had the right sign. So ωB97M-V missed our pass mark (tenfold, with differences under 50% off and 85% right in sign). No transition metal's rate was checked, nor the slowing at low pressure. These rates aren't in the simulation.", "MoCp(CO)2(NO)": {"fastest_at_400_°C": "MoCp(CO)2(NO) → MoCp(CO)(NO) + CO", "log10 of a ceiling on the calculated channels' forward rate per second at 200, 300 and 400 °C": {"ωB97M-V": [-3.8, 0.0, 2.7], "PBE0-D3(BJ)": [-7.1, -2.7, 0.4], "r²SCAN-D4": [-8.1, -3.5, -0.3], "ωB97M(2)": [-5.1, -1.0, 1.8], "CCSD(T)": [-4.5, -0.5, 2.2]}}, "CH3OH": {"fastest_at_400_°C": "CH3OH → CH3 + OH", "log10 of a ceiling on the calculated channels' forward rate per second at 200, 300 and 400 °C": {"ωB97M-V": [-27.2, -20.1, -15.0], "PBE0-D3(BJ)": [-26.3, -19.3, -14.4], "r²SCAN-D4": [-24.5, -17.9, -13.2], "ωB97M(2)": [-27.5, -20.3, -15.2], "CCSD(T)": [-26.8, -19.7, -14.8]}}}}, "simulated_growth": {"about": "Simulated every 25 °C. Growth is the metal's atoms a nm² in the last cycle, and counts from 0.15. It's unlimited, as in chemical vapour deposition, if it's over 30 or if a dose of the precursor by itself still deposits over a quarter as much after 200 to 1,900 s of it, on the shared steps, which lack any traps or routes that this cycle's add. That deposit may then still be changing, by tenfold or more. What one reactant deposits otherwise is named at about that share, and etching is a net loss of the metal. Such rates assume an endless supply of gas. Self-limited growth needn't be saturated, since the cycle may clear the residues that stop a reactant by itself. A window is where growth is self-limited, the metal's share of the deposit is within 9 at.% of the film's, the precursor doesn't go on depositing with its residues, and no foreign solid is named. One is named only if it's favoured at the end of every dose (in unlimited growth, of the precursor's), among the elements and the incomplete set of compounds, nearly all binary, that were calculated. The face also has to hold over one atom a nm² of each of its foreign elements, even if only in whole ligands, so a solid may be favoured within a window too. Of several, the one that gains most for each of its atoms is named, though another may be more stable. All four functionals put every checked deposition from a halide, a carbonyl or RuO4 too far uphill, by about half of its enthalpy's mean size, so a lack of growth, or etching, may be false even where they agree.", "doubt": "As the precursor lands, a ligand already lets go of much of its hold on the metal, so its binding includes that, and its first barriers aren't those of the whole molecule. Whether a search finds such a form is partly chance, and can make similar precursors' binding differ by over 2 eV. The precursor's carbon has no sink in the model's main runs, so any that stays shuts the face, and limits the growth by assumption. A lack of deposition by the precursor alone, or a window's upper end, is therefore no sign that it's stable. In the other limit, if its carbon can also become graphite with no barrier, which may be too easy, the precursor alone first goes on depositing at 300 °C in rev-vdW-DF2. Only bare C atoms and chains become graphite, so any other fragments can jam the face, and delay that by over 100 K.", "rev-vdW-DF2": {"outcomes": {"50 to 650 °C": "no growth of Mo, with solid C favoured"}, "°C": [100, 150, 200, 250, 300, 350, 400], "Mo in a cycle": [0, 0, 0, 0, 0, 0, 0], "Mo from the precursor alone, with no sink for its carbon": [0, 0, 0.0085, 0.009, 0, 0, 0], "Mo from the precursor alone, if its residues can form solids, and its carbon graphite, with no barrier": [0, 0, 0.024, 0, 0.17, 1.3, 2.0], "C left in broken ligands by its first dose": [1.1, 5.2, 7.1, 7.9, 8.4, 10, 10], "at_400_°C_where_the_cycles_give_no_growth": {"left_on_each_nm2": {"C2*": 5.9, "O*": 5.5, "Mo*": 0.97}}}, "r²SCAN+rVV10": {"outcomes": {"50 to 650 °C": "no growth of Mo, with solid C favoured"}, "°C": [100, 150, 200, 250, 300, 350, 400], "Mo in a cycle": [0, 0, 0, 0, 0, 0, 0], "Mo from the precursor alone, with no sink for its carbon": [0.013, 0, 0, 0, 0, 0, 0], "Mo from the precursor alone, if its residues can form solids, and its carbon graphite, with no barrier": [0.013, 0, 0.025, 0.01, 0.014, 7.9, 46], "C left in broken ligands by its first dose": [0.3, 3.6, 5.0, 8.2, 7.8, 8.5, 9.7], "at_400_°C_where_the_cycles_give_no_growth": {"left_on_each_nm2": {"C2*": 6.0, "O*": 6.0, "Mo*": 0.56}}}, "optB88-vdW": {"outcomes": {"50 to 650 °C": "no growth of Mo, with solid C favoured"}, "°C": [100, 150, 200, 250, 300, 350, 400], "Mo in a cycle": [0, 0, 0, 0, 0, 0, 0], "Mo from the precursor alone, with no sink for its carbon": [0.012, 0, 0.013, 0, 0, 0, 0], "Mo from the precursor alone, if its residues can form solids, and its carbon graphite, with no barrier": [0.013, 0, 0.04, 0.35, 5.1, 37, 180], "C left in broken ligands by its first dose": [0.48, 5.0, 6.2, 7.7, 8.3, 9.1, 9.1], "at_400_°C_where_the_cycles_give_no_growth": {"left_on_each_nm2": {"O*": 6.5, "C2*": 6.3, "Mo*": 1.2}}}, "RPBE": {"outcomes": {"50 to 325 °C": "no growth of Mo, with solid C favoured", "350 to 400 °C": "no growth of Mo, with solid Mo2C favoured", "425 to 450 °C": "no growth of Mo, with solid C favoured", "475 to 650 °C": "no growth of Mo, with solid Mo2C favoured"}, "°C": [100, 150, 200, 250, 300, 350, 400], "Mo in a cycle": [0.0093, 0, 0, 0, 0, 0, 0], "Mo from the precursor alone, with no sink for its carbon": [0.0064, 0, 0, 0, 0, 0, 0.023], "Mo from the precursor alone, if its residues can form solids, and its carbon graphite, with no barrier": [0.0074, 0.015, 0.01, 0, 0, 0, 0.23], "C left in broken ligands by its first dose": [0.04, 2.2, 8.6, 7.8, 7.8, 8.2, 8.5], "at_400_°C_where_the_cycles_give_no_growth": {"left_on_each_nm2": {"C2*": 5.8, "Mo*": 1.9, "O*": 0.1}, "most_limiting_step": "None was confirmed. Making C* + O* → CO* ten times faster both ways raises the growth a few cycles later from 0.00051 to 0.00084, the most of 32 tried that pile up no residue, but that gain fades. Over the last 20 of 200 more cycles the mean growth is 1.7e-05 with that haste, and 2.9e-05 without. No other step was followed so long."}}, "rev-vdW-DF2, if every adsorbate crowds every other": {"50 °C": "no growth of Mo, with solid MoC favoured", "75 to 600 °C": "no growth of Mo, with solid C favoured", "625 to 650 °C": "no growth of Mo, with solid MoC favoured"}}, "one_simulated_cycle": {"about": "Cycle 100 of rev-vdW-DF2's simulation at 400 °C, on each nm². Only the largest amounts are given.", "doses": [{"dose": "MoCp(CO)2(NO)", "gases_given_off_less_taken_up": {}, "left_after_its_purge": {"C2*": 5.9, "O*": 5.5, "Mo*": 0.97}}, {"dose": "CH3OH", "gases_given_off_less_taken_up": {"H2(g)": 0.71, "CH3OH(g)": -0.7, "HCHO(g)": 0.69, "CO(g)": 0.0057}, "left_after_its_purge": {"C2*": 5.9, "O*": 5.5, "Mo*": 0.97}}]}, "simulated_window_up_to_400_°C": {"rev-vdW-DF2": "none", "r²SCAN+rVV10": "none", "optB88-vdW": "none", "RPBE": "none", "agreement": "No functional has one.", "rev-vdW-DF2, if every adsorbate crowds every other": "none"}}